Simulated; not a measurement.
{"formula": "LiTl2MnCl6", "space_group": "P-3m1", "property": "magnetic ground state among collinear orders", "method": {"name": "r²SCAN+U+rVV10 (U = 1.7 eV on Mn)", "program": "dft", "known_error": "On oxides and halides with a U in our tests, it told rightly whether a magnet has a net moment or is an antiferromagnet in 158 of 184, missed measured ordered moments by 0.3 μB on average, and gave an order to 10 of 11 that really have none. Its competing phases and elements may have used any of our builds. Put on one zero, their energies agreed within 0.13 meV per atom in nine of ten, but about one magnetic run in fifty ended in another state."}, "notes": ["The moments are spins alone, and a site's is that within a sphere whose radius is about 0.4 of its atom's shortest bond.", "The values with spin–orbit coupling rest on a further run, with no atom moved and the spins started along c. All the others leave it out.", "The polarisation is averaged over about 0.1 eV."], "caution": "Some of these results are doubtful; see the notes after them.", "structure": {"cell": {"a": 6.796, "c": 5.948}, "sites": [["Li", "1a", 0, 0, 0], ["Tl", "2d", "1/3", "2/3", 0.2736], ["Mn", "1b", 0, 0, 0.5], ["Cl", "6i", 0.165, 0.835, 0.7363]], "relaxed_in": "r²SCAN+U+rVV10 (U = 1.7 eV on Mn)", "starting_structure": "a calculated one from the Alexandria database"}, "values": {"magnetic_order": "ferromagnetic", "kind_of_order_is_decided_in_this_method": false, "net_moment_μB_per_formula_unit": 4.0, "magnetisation_T": 0.2, "site_moments_μB": {"Mn": 3.93, "Cl": -0.03}, "spin_polarisation_at_fermi_level_percent": 100, "whole_band_gap_of_the_insulating_spin_eV": 3.96, "with_spin_orbit": {"sizes_of_spin_moments_μB": {"Mn": 3.93}, "net_spin_moment_μB_per_formula_unit": 4.0}, "without_it_on_the_same_k_points": {"sizes_of_spin_moments_μB": {"Mn": 3.93}, "net_spin_moment_μB_per_formula_unit": 4.0}, "list_of_orders": [{"order": "parallel spins", "energy_meV_per_magnetic_atom": 0}, {"order": "spins opposed in all of the Mn–Mn pairs at 5.95 Å and none at 6.80 Å", "energy_meV_per_magnetic_atom": 0.2}, {"order": "spins opposed in none of the Mn–Mn pairs at 5.95 Å and 1/3 at 6.80 Å", "energy_meV_per_magnetic_atom": 31}, {"order": "spins opposed in all of the Mn–Mn pairs at 5.95 Å and 2/3 at 6.80 Å", "energy_meV_per_magnetic_atom": 67}]}, "ground_state": {"method": "r²SCAN+U+rVV10", "program": "dft", "energy_above_hull_meV_per_atom": 51}, "notes_on_the_results": {"notes": ["By their coarse meshes of k-points, the list's energies can be several meV off.", "The magnetic order is undecided, since the lowest states are too close to rank with confidence. One of them has opposed spins and no net moment, and the values are for another.", "This is the lowest state found from seven collinear starts. The list's distances and energies, per Mn, are from rougher runs with fewer k-points, on the structure relaxed from parallel spins. With the full k-points, and relaxed only where that promised a gain, the best other state lies 0.2 meV per Mn higher. The list leaves out further states, from +67 up.", "The Mn ions lie on a symmetry axis and, by a rough count from the net moment, may have their d level partly filled. Uniform strains that split it led to no clearly lower state, but no run started from a Jahn–Teller distortion that alternates from ion to ion. So r²SCAN+U+rVV10 could have missed a gap that needs such a distortion, or an order of the orbitals or charges.", "The electrons with a U may settle in several states, and this is the lowest that a search found in this cell.", "It is a half-metal, with its gap in the minority spin.", "The crystal comes out as a metal with its U, which suits insulators: a U favours moments, and an order of charges or orbitals that would open a gap can be missed."]}}